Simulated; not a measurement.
{"defect": "a dangling bond on N, backed by two Si", "passivant": "F", "place": "4.6 Å into the amorphous Si₃N₄ from interface 2, the N face, (000-1), of Al₀.₂₅Ga₀.₇₅N under Si₃N₄", "stack": "Si₃N₄ on the polar faces of Al₀.₂₅Ga₀.₇₅N", "series": ["one dangling bond's passivants (at H180, a dangling bond on N, backed by two Si) in a stack of Si₃N₄ on the polar faces of Al₀.₂₅Ga₀.₇₅N, by the passivant", "F on the dangling bonds in a stack of Si₃N₄ on the polar faces of Al₀.₂₅Ga₀.₇₅N"], "model": "The clean cell has 292 atoms and is 11.5 × 11.5 Å in the plane. It repeats 12 Å of Al₀.₂₅Ga₀.₇₅N and 11 Å of amorphous Si₃N₄, with no vacuum. In the plane the Al₀.₂₅Ga₀.₇₅N has r²SCAN's lattice constant of GaN (a = 3.184 Å). About a quarter of each plane's cations are Al, at random, but its band edges are an ordered alloy's. The film is one small network of about 3.0 g/cm³, which stands in for the glass. 10% of its atoms are H, which its band edges and permittivity leave out. Interface 1 has ten Ga–N and three Al–N bonds to the film. Interface 2 has seven N–Si bonds to the film, with three threefold N atoms left unbonded to it. Both faces' bonding was chosen by counting electrons, to fill every bond and to offset the crystal's polarisation. In r²SCAN the highest filled level, which lies mostly on N in the film, is 0.5 eV over the channel's valence edge. The cell has one twofold N atom, five fourfold N atoms and one fivefold Si atom. The cell has the bonds of a model of Si₃N₄ on the polar faces of GaN. That is one of 48 networks that were annealed by switching bonds under a model of springs, with 21 H atoms on chosen sorts of site. The learned potential PET-MAD relaxed the lowest, and r²SCAN chose among eight for a low energy, a clean gap, a small field in the channel and a usual density. The cell was aged until 47 anneals and pushes with PET-MAD proposed nothing that r²SCAN put 0.01 eV lower. r²SCAN then relaxed its atoms and its period. A real interface has many local structures, and this is only one.", "method": "Plane-wave PAW DFT in our DFT code, with waves that fade out about a cutoff of 510 eV and end at 561, the one k-point (¼, ¼, ¼) and 0.01 eV of Gaussian smearing. The meta-GGA r²SCAN and the screened hybrid HSE06 each relaxed all the atoms, at a fixed lattice. The learned potential PET-MAD, which knows no charge, relaxed 11 starts of the bare defect and 40 with the passivant, and proposed their forms. Rough neutral single points, and then the relaxed states' orbitals, suggested which charges could be stable with the Fermi level between about 0.4 and 5.1 eV on HSE06's scale below. No charge past ±4 was tried, nor past ±2 in a cell that differs from the clean one only by an O atom or an added H. r²SCAN relaxed the likeliest forms, and any that were built by rule, with the charge +1, 0 or −1 when bare and +4, +3, +2, +1, 0, −1 or −2 with the passivant. In each charge that the passivated one held, it also relaxed any new form among the lowest two that another learned potential found from those forms and 32 or more distortions. For the passivated defect that search had two rounds, whose starts and forms are counted together, repeats included. The second had more and other distortions, and handed up to twice as many forms to r²SCAN. HSE06 relaxed the lowest of them, and further starts. Each charge's lowest state was then solved again with a free spin and a search for lower electronic states. A charge counts only if it stays at the defect, and its periodic images are removed by this study's own solution of Komsa and Pasquarello's model for layered dielectrics. The single points are only of the charges that HSE06 holds. So small a cell can't show a shallow level. A layer's band edges are calculated apart, in the same functional on a k-mesh, and lined up by the potential at its inner atoms. They are the bulk material's, and lack a thin layer's confinement, though a monolayer's are those of the lone sheet. A crystal's have r²SCAN's shift from spin–orbit coupling, which nothing else has, and a glass's lie in the tails of its bands. No energy has vibrations or temperature.", "known_errors": "Against 10 measured activation energies of H₂'s reaction with dangling bonds and of the H's loss, with zero-point terms, HSE06 was 0.35 eV off on average (16% of their size). That missed our marks, but beat predicting no change between like cases. The others' mean misses were: HISS 0.36 eV (17%), r²SCAN 0.39 eV (18%). At the Si and Ge of a channel, its barriers counted from H₂ in the gas were on average 0.33 eV too low (21%), and its energies to free an H atom 0.48 eV too high (18%). Some of the measured barriers count from H₂ dissolved in the oxide, which could move that first error by 0.1 eV (6%) either way. Those are all in Si, SiGe, SiC or SiO₂, and no other material's, passivant's or step's energy was checked. r²SCAN's anharmonic X–H stretches were on average 2.6% from 12 measured ones, some of them on free surfaces. That failed our check, as it did no better between like cases than predicting no change. Against 10 measured levels of dangling bonds at Si and SiC under SiO₂, HSE06 was 0.58 eV off on average (28% of the gap). That failed our check, as it did no better between like cases than predicting no change. On Si its +1/0 levels were on average 0.31 eV too low (28%), and its 0/−1 levels 0.13 eV too high (12%). On SiC those of a C adatom over a second-layer C, which may not be the measured centre, were 2.01 eV too high (62%). On the hollow site, which was tried afterwards, its +1/0 level was 0.43 eV too low (13%), and its 0/−1 level 0.92 eV too high (28%). Against 46 measured levels of main-group defects in bulk crystals, placed in the middle of such stacks' channels, HSE06 gave a value for 43, and was 0.13 eV off on average (7% of the gap). That missed our marks, but beat predicting no change between like cases. Against 24 measured levels of transition metals placed likewise, HSE06 was 0.18 eV off on average (13% of the gap). That passed our check. Against 9 measured levels in insulators, which are less surely assigned, HSE06 gave a value for 7, and was 0.54 eV off on average (8% of the insulator's calculated gap), mostly too low. That missed our marks, but beat predicting no change between like cases. Against 36 measured valence offsets at insulators, HSE06 was 0.73 eV off on average (36% of their size), mostly too low. That missed our marks, but beat predicting no change between like cases. HSE06's isotropic hyperfine couplings were a median of 22% from 9 measured ones. That missed our marks, but beat predicting no change between like cases. This stack's HSE06 barrier for holes from Al₀.₂₅Ga₀.₇₅N into amorphous Si₃N₄, at its (0001) face, is 0.83 eV (19% of the latter layer's calculated gap) under one laboratory's measurement. This stack's HSE06 barrier for electrons from Al₀.₂₅Ga₀.₇₅N into amorphous Si₃N₄, at its (0001) face, is 0.70 eV (94%) over one laboratory's measurement. At the nitride's K centre (a dangling bond on Si with three N behind it), HSE06 had the neutral's spin on that Si, as measured, at 6 of 6 sites, and the measured negative U at 2 of 6 sites (with no value at 1). The mean of its two levels was 1.22 eV too low (27% of the gap). This is no independent check. A 4×4 k-mesh moved r²SCAN's formation energies of seven defects by up to 0.03 eV (about 1%) in a stack on Si that is 12 Å wide, and a Si vacancy's by 0.18 eV (about 5%) in one of 11 Å. The search for forms had one round unless the method says two, and it can miss a lower one, above all in a glass. After one round, a harder search put some charge over 0.1 eV lower in r²SCAN in 18 of 70 random defects, by 0.55 eV on average (19% of those formation energies) and up to 1.3. After two, a third round did so in 8 of 50 others, by 0.47 eV on average (23% of those formation energies) and up to 1.0. A state with fewer than two unpaired electrons had our DFT code's light search for lower electronic states, and its standard one lowered none of 180 such states. In 139 defects, VASP's r²SCAN levels on the same structures differed by 0.02 eV on average (0.8% of the first layer's HSE06 gap). In 73 cases drawn at random, a wider search from another seed found a passivated form over 0.1 eV lower in r²SCAN for 21, by up to 3.44 eV (74% of its binding energy). In 69 cases, VASP's r²SCAN binding energy on the same structures differed by 0.03 eV on average (0.5%).", "notes": ["The stack was built round an H atom at this site, so a larger passivant may have less room than one that was there as the insulator grew.", "In each charge the search preferred forms in which the passivant stays as a cap on that atom. One with other bonds can be lower.", "In HSE06's charge −1 the passivant has left the defect's own atoms, and bonds to Si210.", "In HSE06's charge −2 the passivant has left the defect's own atoms, and bonds to Si199 and Si210.", "The lone interstitial: In HSE06's charge −1 it brings the new bonds Si190–N245, Si206–N269 and Si206–F293. Charge +1 is lower in part of the gap, with holes in a new bond between two of the stack's anions beside the F.", "Where a charge has rebonded, that goes into its binding and reaction energies too.", "In HSE06 the valence band of amorphous Si₃N₄ reaches into the gap of Al₀.₂₅Ga₀.₇₅N, to 0.67 eV, so a level or a Fermi level under that lies in that band.", "Bare: In HSE06's charge +1 every held start rebonded, so that the defect left the site at which it was made, or spread into the glass. A level to a charge that stayed includes that rearrangement, which needn't be undone when the carrier returns.", "Bare: A level within about 1 eV of an edge of amorphous Si₃N₄ may be that of a carrier which the glass traps by itself, beside the defect.", "With the passivant: In HSE06's charge −1 and −2 every held start rebonded, so that the defect left the site at which it was made, or spread into the glass. A level to a charge that stayed includes that rearrangement, which needn't be undone when the carrier returns.", "With the passivant: In r²SCAN charge 0 lies 0.22 eV lower, by its relaxation alone, once the defect has moved to a site nearby, which isn't counted here.", "With the passivant: In HSE06's charge +1 one of the stack's own H atoms has left its bond (N177–H178), which makes another defect. Its energy and levels include that reaction.", "With the passivant: A level within about 1 eV of an edge of amorphous Si₃N₄ may be that of a carrier which the glass traps by itself, beside the defect."], "conventions": "Edges, levels and orbitals count from each functional's own valence edge of Al₀.₂₅Ga₀.₇₅N, where that layer comes nearest to the bare defect, though a lone interstitial inside that layer counts from the edge at its own place. A built-in field makes that edge vary with depth, which moves any energy that changes the charge. A binding energy is what it takes to remove the passivant, and a reaction energy is negative where passivation gives energy off. An energy at an edge or at mid-gap has the Fermi level there in Al₀.₂₅Ga₀.₇₅N, and each defect in its lowest held charge. Atoms keep their numbers in the clean stack, added ones follow those, and z runs across the layers. Each near atom is at its periodic image nearest the defect, so a bond may cross the cell's edge. An IAO charge is an atom's charge in our DFT code's intrinsic atomic orbitals.", "band_edges_eV": {"HSE06": {"Al₀.₂₅Ga₀.₇₅N": {"valence": 0.0, "conduction": 3.72}, "amorphous Si₃N₄": {"valence": 0.67, "conduction": 5.12}}, "HISS": {"Al₀.₂₅Ga₀.₇₅N": {"valence": 0.0, "conduction": 4.6}, "amorphous Si₃N₄": {"valence": 0.62, "conduction": 5.89}}, "TASK": {"Al₀.₂₅Ga₀.₇₅N": {"valence": 0.0, "conduction": 3.68}, "amorphous Si₃N₄": {"valence": 0.77, "conduction": 5.28}}, "r²SCAN": {"Al₀.₂₅Ga₀.₇₅N": {"valence": 0.0, "conduction": 2.9}, "amorphous Si₃N₄": {"valence": 0.74, "conduction": 4.29}}, "G₀W₀ from HSE06, in the bulk crystal, on HSE06's scale, with no like correction to the defect's levels": {"known_error": "G₀W₀'s edges aren't shown to be better than the hybrids'. It has no vertex terms or vibrations, its gap of Si is 1.41 eV, or 26% over the 1.12 measured at room temperature, and a start from r²SCAN made seven crystals' gaps 6 to 15% narrower.", "Al₀.₂₅Ga₀.₇₅N": {"valence": -0.83, "conduction": 3.66}}}, "binding_energy_eV": {"against a free F atom": {"with both in charge 0": {"HSE06": 2.4, "HISS": 2.37, "r²SCAN": 2.48}, "with both in charge −1": {"HSE06": 2.0, "HISS": 2.11, "r²SCAN": 2.32}, "at mid-gap": {"HSE06": 2.13, "HISS": 2.11, "r²SCAN": 2.32}, "at the conduction edge": {"HSE06": 2.78, "HISS": 3.26, "r²SCAN": 2.82}}, "against interstitial F, as found at one place 4.7 Å into the amorphous Si₃N₄": {"at mid-gap, with that as the fluoride ion": {"HSE06": -0.54, "r²SCAN": -0.94}, "at the conduction edge, with that as the fluoride ion": {"HSE06": -1.75, "r²SCAN": -1.89}, "at mid-gap, with that in its lowest charge, which in HSE06 is +1": {"HSE06": -2.22, "r²SCAN": -1.85}}}, "reaction_energy_at_mid-gap_eV": {"exchanging atoms with F₂ molecules": {"HSE06": -1.35, "HISS": -1.46, "r²SCAN": -1.46}, "from HF, giving off 1/2 H₂": {"HSE06": 1.55, "HISS": 1.58, "r²SCAN": 1.36}}, "effect on the gap of Al₀.₂₅Ga₀.₇₅N": {"bare, it has a deep level in the gap, with a charge that has rebonded; with the passivant, it has a deep level in the gap, with a charge that has rebonded, apart from carriers that the stack's own atoms trap beside it": ["HSE06", "HISS", "TASK"], "bare, it has a deep level in the gap; with the passivant, it has a deep level in the gap, with a charge that has rebonded, apart from carriers that the stack's own atoms trap beside it": ["r²SCAN"]}, "lowest_held_charges_as_the_Fermi_level_rises_through_that_gap": {"bare": {"HSE06": ["+1", "0", "−1"], "HISS": ["+1", "0", "−1"], "TASK": ["+1", "0", "−1"]}, "passivated": {"HSE06": ["+1 (with carriers in a trap beside the site)", "0", "−1", "−2"], "HISS": ["+1 (with carriers in a trap beside the site)", "0", "−1", "−2"], "TASK": ["+1 (with carriers in a trap beside the site)", "0", "−1", "−2"], "r²SCAN": ["+1 (with carriers in a trap beside the site)", "0", "−1", "−2"]}}, "charge_transition_levels_eV": {"bare": {"+1/0": {"HSE06": 1.1, "HISS": 1.43, "TASK": 0.35}, "0/−1": {"HSE06": 1.59, "HISS": 2.03, "TASK": 1.09, "r²SCAN": 1.07}}, "passivated": {"+1/0, with carriers in a trap beside the site": {"HSE06": 1.41, "HISS": 1.89, "TASK": 0.84, "r²SCAN": 0.93}, "0/−1": {"HSE06": 1.99, "HISS": 2.29, "TASK": 1.34, "r²SCAN": 1.23}, "−1/−2": {"HSE06": 2.94, "HISS": 3.45, "TASK": 2.51, "r²SCAN": 2.4}}}, "agreement_of_the_functionals": {"spread_of_the_binding_energy_at_mid-gap": "0.21 eV, or 10% of HSE06's binding energy", "all_give_the_reaction_with_the_elements_one_sign": true}, "bare_at_mid-gap_in_HSE06": [{"charge": "−1", "net_spin_moment_mu_B": 0, "atoms": [{"atom": "N179", "bonds_angstrom": {"Si226": 1.615, "Si210": 1.625}, "bond_angles_degrees": [146.7], "iao_charge": -1.17, "iao_charge_in_the_clean_stack": -1.02}], "largest_move_of_a_host_atom_angstrom": {"within 5 Å": 0.09, "beyond": 0.04}, "localised_orbitals": [{"eV": 1.03, "spin": "both", "filling": 1.0, "share_on_the_near_atoms": 0.67, "largest_shares": {"N179": 0.33, "N279": 0.11, "N245": 0.06}}, {"eV": 1.12, "spin": "both", "filling": 1.0, "share_on_the_near_atoms": 0.84, "largest_shares": {"N179": 0.56, "N251": 0.09}}], "included_correction_for_periodic_images_eV": 0.14}], "passivated_in_HSE06": [{"charge": "+1", "net_spin_moment_mu_B": 1, "atoms": [{"atom": "F293", "bonds_angstrom": {"N179": 1.441}, "iao_charge": -0.24}, {"atom": "N179", "bonds_angstrom": {"F293": 1.441, "Si226": 1.733, "Si210": 1.776}, "bond_angles_degrees": [99.7, 106.4, 143.5], "iao_charge": -0.55, "iao_charge_in_the_clean_stack": -1.02}, {"atom": "N177", "bonds_angstrom": {"Si191": 1.68, "Si223": 1.746}, "bond_angles_degrees": [152.4], "iao_charge": -0.81, "iao_charge_in_the_clean_stack": -1.01}, {"atom": "Ga137", "bonds_angstrom": {"N121": 1.9, "N124": 1.912, "N132": 1.918}, "bond_angles_degrees": [112.6, 115.5, 118.6], "iao_charge": 0.86, "iao_charge_in_the_clean_stack": 0.7}, {"atom": "H160", "bonds_angstrom": {"Si201": 1.548}, "iao_charge": -0.17, "iao_charge_in_the_clean_stack": -0.17}, {"atom": "H178", "bonds_angstrom": {"N278": 1.012}, "iao_charge": 0.33, "iao_charge_in_the_clean_stack": 0.31}, {"atom": "Si201", "bonds_angstrom": {"H160": 1.548, "N272": 1.725, "N241": 1.829, "N157": 1.92}, "bond_angles_degrees": [97.4, 102.3, 103.5, 103.7, 108.0, 137.1], "iao_charge": 1.29, "iao_charge_in_the_clean_stack": 1.4}, {"atom": "N278", "bonds_angstrom": {"H178": 1.012, "Si231": 1.717, "Si215": 1.744}, "bond_angles_degrees": [91.7, 117.1, 122.6], "iao_charge": -1.06, "iao_charge_in_the_clean_stack": -1.15}], "new_bonds_angstrom": {"H160–Si201": 1.55, "H178–N278": 1.01, "N179–F293": 1.44}, "broken_bonds_angstrom": {"Ga137–H160": 1.99, "N177–H178": 2.45, "Si201–N278": 2.7}, "largest_move_of_a_host_atom_angstrom": {"within 5 Å": 1.32, "beyond": 0.61}, "hirshfeld_spins": {"N177": 0.65}, "hyperfine_couplings_MHz": [{"atom": "N177", "isotope": "N-14", "isotropic": 28.1, "principal_values": [-9.4, -7.7, 101.3]}, {"atom": "Si191", "isotope": "Si-29", "isotropic": 36.1, "principal_values": [33.8, 36.6, 38.1]}, {"atom": "Si223", "isotope": "Si-29", "isotropic": 35.7, "principal_values": [34.6, 36.0, 36.7]}, {"atom": "N241", "isotope": "N-14", "isotropic": 7.1, "principal_values": [2.4, 2.5, 16.5]}], "localised_orbitals": [{"eV": 2.5, "spin": "down", "filling": 0.0, "share_on_the_near_atoms": 0.73, "largest_shares": {"N177": 0.6}}], "included_correction_for_periodic_images_eV": 0.05}, {"charge": "0", "net_spin_moment_mu_B": 0, "atoms": [{"atom": "F293", "bonds_angstrom": {"N179": 1.441}, "iao_charge": -0.23}, {"atom": "N179", "bonds_angstrom": {"F293": 1.441, "Si226": 1.731, "Si210": 1.775}, "bond_angles_degrees": [98.9, 106.4, 142.7], "iao_charge": -0.55, "iao_charge_in_the_clean_stack": -1.02}], "new_bonds_angstrom": {"N179–F293": 1.44}, "largest_move_of_a_host_atom_angstrom": {"within 5 Å": 0.13, "beyond": 0.02}, "included_correction_for_periodic_images_eV": 0.0, "near_atoms_angstrom": {"F293": [-0.48, -0.06, -0.54], "N179": [0.48, 0.06, 0.54], "Si210": [0.88, 1.78, 0.37], "Si226": [1.19, -1.51, 0.73], "N257": [-0.82, 2.29, 0.67], "N277": [2.11, -1.84, -0.72], "N264": [1.85, 2.04, -1.09], "N280": [0.93, -0.32, -2.86], "N282": [0.21, -2.96, 0.79], "Si199": [1.41, 1.3, -2.55], "N270": [-2.39, -2.07, -0.55], "H178": [-2.77, -0.08, -1.63], "N251": [1.79, -1.21, 2.43], "N235": [-2.8, 0.33, 1.65], "Si223": [-3.28, -0.88, 0.43], "N279": [1.76, 2.85, 1.38], "N177": [-3.52, 0.2, -0.99], "N258": [3.59, 0.89, 1.26], "N278": [-1.93, -0.78, -3.42]}}, {"charge": "−1", "net_spin_moment_mu_B": 1, "atoms": [{"atom": "F293", "bonds_angstrom": {"Si210": 1.73}, "iao_charge": -0.54}, {"atom": "N179", "bonds_angstrom": {"Si226": 1.668, "Si210": 1.732}, "bond_angles_degrees": [145.5], "iao_charge": -0.79, "iao_charge_in_the_clean_stack": -1.02}], "new_bonds_angstrom": {"Si210–F293": 1.73}, "largest_move_of_a_host_atom_angstrom": {"within 5 Å": 0.51, "beyond": 0.06}, "hirshfeld_spins": {"N179": 0.69}, "hyperfine_couplings_MHz": [{"atom": "F293", "isotope": "F-19", "isotropic": 253.9, "principal_values": [98.4, 99.6, 563.8]}, {"atom": "N179", "isotope": "N-14", "isotropic": 32.1, "principal_values": [-7.9, -6.5, 110.8]}, {"atom": "Si226", "isotope": "Si-29", "isotropic": 41.3, "principal_values": [39.9, 41.9, 42.1]}, {"atom": "Si210", "isotope": "Si-29", "isotropic": 25.7, "principal_values": [22.1, 26.9, 28.0]}], "localised_orbitals": [{"eV": 3.88, "spin": "down", "filling": 0.0, "share_on_the_near_atoms": 0.93, "largest_shares": {"N179": 0.63}}], "included_correction_for_periodic_images_eV": 0.12}, {"charge": "−2", "net_spin_moment_mu_B": 0, "atoms": [{"atom": "F293", "bonds_angstrom": {"Si210": 1.84, "Si199": 1.917}, "bond_angles_degrees": [95.0], "iao_charge": -0.55}, {"atom": "N179", "bonds_angstrom": {"Si226": 1.59, "Si210": 1.642}, "bond_angles_degrees": [148.4], "iao_charge": -1.18, "iao_charge_in_the_clean_stack": -1.02}], "new_bonds_angstrom": {"Si199–F293": 1.92, "Si210–F293": 1.84}, "largest_move_of_a_host_atom_angstrom": {"within 5 Å": 0.66, "beyond": 0.07}, "localised_orbitals": [{"eV": 1.39, "spin": "both", "filling": 1.0, "share_on_the_near_atoms": 0.72, "largest_shares": {"N179": 0.4, "N279": 0.12}}, {"eV": 2.21, "spin": "both", "filling": 1.0, "share_on_the_near_atoms": 0.93, "largest_shares": {"N179": 0.61, "N251": 0.11}}], "included_correction_for_periodic_images_eV": 0.49}], "higher_forms_with_the_passivant": {"charge +1": {"r²SCAN": [{"eV_higher": 0.51, "net_spin_moment_mu_B": 1, "new_bonds_angstrom": {"N179–F293": 1.43, "Si210–N244": 1.81}, "broken_bonds_angstrom": {"Si192–N244": 3.19, "Si210–N264": 3.46}}, {"eV_higher": 0.85, "net_spin_moment_mu_B": 1, "new_bonds_angstrom": {"N179–F293": 1.45, "Si210–N258": 1.83}, "broken_bonds_angstrom": {"Si210–N257": 2.98}}]}, "charge 0": {"r²SCAN": [{"eV_higher": 0.44, "net_spin_moment_mu_B": 0, "new_bonds_angstrom": {"H160–Si201": 1.57, "H178–N278": 1.02, "N179–F293": 1.48}, "broken_bonds_angstrom": {"N177–H178": 2.17, "Si201–N278": 2.77}}, {"eV_higher": 0.56, "net_spin_moment_mu_B": 0, "new_bonds_angstrom": {"N179–F293": 1.44, "Si210–N258": 1.87}, "broken_bonds_angstrom": {"Si210–N257": 2.83}}, {"eV_higher": 1.03, "net_spin_moment_mu_B": 0, "new_bonds_angstrom": {"N179–F293": 1.43, "Si210–N244": 1.82}, "broken_bonds_angstrom": {"Si192–N244": 3.18, "Si210–N264": 3.34}}]}}, "charges_tried_and_not_held_with_the_passivant": {"HSE06": {"+2": "the charge or a change of bonds went elsewhere in the stack"}, "r²SCAN": {"+4": "a hole lay in the stack's own filled states, wholly or in part", "+3": "a hole lay in the stack's own filled states, wholly or in part"}}, "run_times": ["r²SCAN relaxation in our DFT code, 46 runs (291 to 293 atoms): 58 to 2,036 s each on 16 vCPUs (AMD EPYC, AMD EPYC 9755, Intel Xeon, Intel Xeon 6975P-C).", "search of the defect's forms with the learned potential PET-MAD, 5 runs (291 to 293 atoms): 282 to 1,302 s each on 16 vCPUs (AMD EPYC).", "r²SCAN single point with a search for lower states in our DFT code, 9 runs (291 to 293 atoms): 133 to 523 s each on 16 vCPUs (AMD EPYC, Intel Xeon, Intel Xeon 6975P-C).", "r²SCAN rough single points on the proposed forms in our DFT code, 11 runs (291 to 293 atoms): 64 to 304 s each on 16 vCPUs (AMD EPYC, AMD EPYC 9755, Intel Xeon).", "HSE06 relaxation in our DFT code, 5 runs (291 to 293 atoms): 342 to 1,633 s each on 16 vCPUs (AMD EPYC, AMD EPYC 9755, Intel Xeon 6975P-C, Intel Xeon Platinum 8259CL).", "HSE06 single point with a search for lower states in our DFT code (292 atoms): 37 s on one H200.", "HSE06 relaxation in our DFT code, 2 runs (291 to 293 atoms): 774 to 1,182 s each on 32 vCPUs (AMD EPYC, Intel Xeon).", "HSE06 single point with a search for lower states in our DFT code, 6 runs (291 to 293 atoms): 1,108 to 1,707 s each on 32 vCPUs (AMD EPYC 9755, Intel Xeon).", "HISS single point with a search for lower states in our DFT code, 3 runs (291 atoms): 734 to 972 s each on 32 vCPUs (AMD EPYC).", "HISS single point with a search for lower states in our DFT code (292 atoms): 59 s on one H200.", "TASK single point with a search for lower states in our DFT code, 4 runs (291 to 292 atoms): 134 to 272 s each on 16 vCPUs (AMD EPYC).", "relaxations with a learned potential, and not DFT, 15 runs (292 to 293 atoms): 8 to 32 s each on one shared H100.", "r²SCAN single point with a search for lower states in our DFT code, 2 runs (292 atoms): 15 to 37 s each on one H100.", "HSE06 relaxation in our DFT code, 5 runs (292 atoms): 20 to 33 s each on one H100.", "HSE06 single point with a search for lower states in our DFT code, 4 runs (292 atoms): 36 to 48 s each on one H100.", "HISS single point with a search for lower states in our DFT code, 4 runs (292 atoms): 51 to 80 s each on one H100.", "TASK single point with a search for lower states in our DFT code, 4 runs (292 atoms): 13 to 20 s each on one H100.", "r²SCAN relaxation in our DFT code (292 atoms): 13 s on one H100."]}